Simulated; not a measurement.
{"formula": "Mg2PdIn", "space_group": "P4/mmm", "property": "relaxed structure and formation energy", "method": {"name": "r²SCAN", "program": "dft", "known_error": "On alloys and other crystals with few anions or none in our tests, it missed measured formation enthalpies by 0.05 eV per atom and volumes by 1.5% on average. Its competing phases and elements may have used one too. Put on one zero, their energies agreed within 0.13 meV per atom in nine of ten, but about one magnetic run in fifty ended in another state."}, "notes": ["A learned potential took the relaxation's first steps, and DFT finished it. No distortion of lower symmetry was looked for, except any that an order of spins or orbitals brings, so the crystal may be unstable against one.", "The hull is built from a list of measured and predicted phases of these elements, in the same method. Most of those were relaxed by a learned potential and then loosely by DFT, which in a few left the potential's cell as it was.", "In our tests the cohesive energies of 22 transition metals missed by 0.4 eV per atom on average, and a compound carries its elements' errors in proportion.", "The states at the Fermi level are averaged over about 0.1 eV.", "Our list of phases has no other structure of this formula, so none was compared."], "structure": {"cell": {"a": 3.169, "c": 7.564}, "sites": [["Mg", "2g", 0, 0, 0.2069], ["Pd", "1c", 0.5, 0.5, 0], ["In", "1d", 0.5, 0.5, 0.5]], "relaxed_in": "r²SCAN", "before_relaxation": {"source": "a calculated one from the Alexandria database", "space_group": "P4/mmm", "cell": {"a": 3.187, "c": 7.733}, "sites": [["Mg", "2g", 0, 0, 0.2022], ["Pd", "1c", 0.5, 0.5, 0], ["In", "1d", 0.5, 0.5, 0.5]]}}, "values": {"formation_energy_eV_per_atom": -0.461, "energy_above_hull_meV_per_atom": 0, "cohesive_energy_eV_per_atom": 2.94, "band_gap_eV": 0.0, "states_at_fermi_level_per_eV_per_atom": 0.25, "unenhanced_sommerfeld_coefficient_mJ_per_K2_per_mol_of_atoms": 0.59, "density_g_per_cm3": 5.9, "volume_Å3_per_atom": 18.99, "magnetic_order": "none", "dimensions_of_bonding": 3, "is_polar": false, "nearest_neighbours_Å": {"Mg–Pd": 2.73, "Mg–In": 3.15}, "neighbours": {"Mg": "4 Pd at 2.73 Å, 5 Mg (1 at 3.13 and 4 at 3.17 Å) and 4 In at 3.15 Å", "Pd": "8 Mg at 2.73 Å and 4 Pd at 3.17 Å [distorted cuboctahedron]", "In": "8 Mg at 3.15 Å and 4 In at 3.17 Å [cuboctahedron]"}, "shortest_distances_of_other_pairs_Å": {"Pd–In": 3.78}, "lowest_mixture_of_other_formulas": [{"formula": "Mg3Pd2In", "space_group": "P4/mmm", "share_of_atoms": 0.5, "formation_energy_eV_per_atom": -0.546, "structure_is_from": "Alexandria"}, {"formula": "Mg5Pd2In4", "space_group": "Pbam", "share_of_atoms": 0.393, "formation_energy_eV_per_atom": -0.38, "structure_is_from": "Alexandria"}, {"formula": "Mg6PdIn2", "space_group": "P-62m", "share_of_atoms": 0.107, "formation_energy_eV_per_atom": -0.283, "structure_is_from": "OQMD"}], "energy_above_that_mixture_meV_per_atom": -9}, "notes_on_the_results": {"notes": ["The formation energy is relative to hcp Mg, fcc Pd (ferromagnetic in r²SCAN, unlike the real metal; the moments lower it by about 10 meV per atom) and tetragonal In.", "The relaxed crystal is itself among the listed phases, one from Alexandria.", "No moments survive from a start with parallel spins."]}, "run_times": {"relaxation_and_ground_state": ["The learned potential PET-MAD, first guess at the structure, which DFT may not use (4 atoms): 13 s on 4 vCPUs (Intel Xeon).", "r²SCAN single point, 3 runs (4 atoms): from 6 s (432 k-points, light settings) to 13 s (147 k-points, spin-polarised) on 4 vCPUs (AMD EPYC), summing to 28 s.", "r²SCAN relaxation (4 atoms, 486 k-points, 4 steps): 11 s on 4 vCPUs (AMD EPYC).", "r²SCAN relaxation (4 atoms, 2,700 k-points, 6 steps): 13 s on 16 vCPUs (AMD EPYC).", "r²SCAN single point with band energies (4 atoms, 576 k-points, bands at 270 k-points): 10 s on 4 vCPUs (AMD EPYC).", "Together these used 7.6 vCPU-minutes."]}}